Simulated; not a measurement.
{"formula": "Sn3(BF4)F5", "space_group": "P2_1/c", "property": "electronic permittivity and Born charges", "method": {"name": "HSE06 perturbation theory, with the ions held, on the structure from r²SCAN+rVV10", "program": "dft", "known_error": "In our tests of HSE06 on 19 crystals without moments, the electronic permittivity was typically 2% from the measured one, and at worst 35% too low."}, "notes": ["The indices and the reflectance, at normal incidence, hold well below the gap and above the vibrations, and the polarisability is by Clausius and Mossotti's relation. A single permittivity is a mean over directions, and the single index and the reflectance follow from the mean electronic permittivity. The principal indices are listed lowest first, and the birefringence is their spread.", "Tensors have x along a and y in the plane of a and b, and a Born tensor is that of the atom at its site's listed position, with a row for each direction of the field. An element's sites are numbered in the structure's order.", "The structure's stability wasn't tested in HSE06.", "The values leave out spin–orbit coupling.", "The remaining notes are on the crystal's structure and ground state.", "The gap of a halide in r²SCAN+rVV10 is typically 25 to 35% too narrow, by our tests."], "caution": "The crystal's structure or ground state is in some doubt; see the notes after the results.", "values": {"electronic_permittivity": 2.8, "refractive_index": 1.67, "principal_refractive_indices": [1.664, 1.671, 1.684], "birefringence": 0.02, "reflectance_below_the_gap": 0.063, "electronic_polarisability_Å3_per_formula_unit": 17.5, "electronic_permittivity_tensor": [[2.8, 0, -0.01], [0, 2.77, 0], [-0.01, 0, 2.83]], "born_charges_e": [{"site": "Sn1", "mean": 3.07, "tensor": [[2.92, 0.1, -0.39], [0.15, 3.07, 0.19], [-0.28, 0.13, 3.22]]}, {"site": "Sn2", "mean": 3.02, "tensor": [[2.7, -0.26, -0.06], [-0.32, 3.26, -0.13], [-0.02, -0.02, 3.1]]}, {"site": "Sn3", "mean": 3.0, "tensor": [[3.19, 0.05, 0.02], [0.03, 2.92, -0.09], [-0.04, 0.01, 2.88]]}, {"site": "B", "mean": 2.75, "tensor": [[2.98, 0.08, 0.03], [-0.05, 2.49, -0.12], [0.01, 0.04, 2.79]]}, {"site": "F1", "mean": -1.39, "tensor": [[-1.25, 0.35, -0.73], [0.27, -1.31, 0.16], [-0.9, 0.39, -1.61]]}, {"site": "F2", "mean": -1.43, "tensor": [[-1.76, 0.1, 1.16], [0.14, -0.89, -0.01], [1.37, -0.03, -1.63]]}, {"site": "F3", "mean": -1.51, "tensor": [[-1.35, 0.53, -0.83], [0.51, -1.33, 0.48], [-0.94, 0.5, -1.85]]}, {"site": "F4", "mean": -1.52, "tensor": [[-1.48, 0.52, -0.1], [0.53, -2.05, -0.37], [-0.2, -0.37, -1.04]]}, {"site": "F5", "mean": -1.47, "tensor": [[-1.57, 0.28, 0.76], [0.47, -1.67, -0.29], [0.83, -0.14, -1.17]]}, {"site": "F6", "mean": -1.14, "tensor": [[-0.86, 0.25, 0.23], [0.23, -1.58, -0.45], [0.23, -0.45, -0.98]]}, {"site": "F7", "mean": -1.18, "tensor": [[-0.9, 0.03, -0.26], [0.04, -0.86, -0.11], [-0.25, -0.18, -1.77]]}, {"site": "F8", "mean": -1.14, "tensor": [[-0.98, 0.33, 0.26], [0.34, -1.36, -0.22], [0.25, -0.23, -1.08]]}, {"site": "F9", "mean": -1.07, "tensor": [[-1.66, 0.09, -0.06], [0.04, -0.69, 0.02], [-0.05, 0.04, -0.85]]}]}, "structure": {"cell": {"a": 9.929, "b": 7.467, "c": 10.668, "beta": 98.03}, "sites": [["Sn", "4e", 0.0555, 0.1576, 0.1805], ["Sn", "4e", 0.2132, 0.6371, 0.0604], ["Sn", "4e", 0.3228, 0.1094, 0.9415], ["B", "4e", 0.4154, 0.5936, 0.8038], ["F", "4e", 0.0489, 0.6115, 0.9066], ["F", "4e", 0.0699, 0.7317, 0.1732], ["F", "4e", 0.18, 0.1249, 0.773], ["F", "4e", 0.1708, 0.5895, 0.4753], ["F", "4e", 0.1872, 0.2742, 0.0176], ["F", "4e", 0.3888, 0.0556, 0.3769], ["F", "4e", 0.3606, 0.5604, 0.6766], ["F", "4e", 0.3479, 0.7434, 0.8458], ["F", "4e", 0.4467, 0.1272, 0.6868]], "relaxed_in": "r²SCAN+rVV10", "starting_structure": "a measured one from the Crystallography Open Database"}, "ground_state": {"method": "r²SCAN+rVV10", "program": "dft", "energy_above_hull_meV_per_atom": 0, "magnetic_order": "none"}, "notes_on_the_results": {"notes": ["Light that passes straight through the layers has indices of 1.664 and 1.683, which differ by 0.019.", "The remaining notes are on the crystal's structure and ground state.", "The crystal's relaxation moved far from the starting structure.", "Its volume ends 7% smaller and its cell's a ends 8% shorter than in the measured structure from which it began. The calculation leaves out thermal and zero-point expansion."]}, "run_times": {"this_property": ["HSE06 single point (52 atoms, 4 k-points): 32 s on 16 vCPUs (AMD EPYC).", "HSE06 DFPT permittivity and Born charges with their ground state (52 atoms, 4 k-points, further k-points of its own for the field's response): 2.0 min on 32 vCPUs (AMD EPYC).", "Together these used 74 vCPU-minutes."]}}